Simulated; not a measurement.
{"subject": "A step of wet etching: the Si–Si bond of SiH₂(OH)–Si(OH)₃, attacked in water by H₂O₂, as an oxidant, with 3 further water molecules", "context": "The cluster is a free molecule that stands for one site of silicon, with no lattice to hold it. The etchant is met in peroxide baths. Clusters and etchants are crossed systematically, so this needn't be a workable etch, and one step's rate isn't a film's etch rate.", "cluster_smiles": "O[SiH2:1][Si:2](O)(O)O", "etchant_smiles": "[OH:3][OH:4]", "numbered_atoms": "1 is the centre, 2 leaves it, and 3 or an atom like it attacks, and parts from 4. Protons on N, O, S and halogens are free to move, so the names are of the starting forms.", "total_charge": 0, "method": {"search": "A learned potential (OrbMol-v2), with a correction for the solvent that we fitted to DFT, searched at random for the complexes, intermediates and saddles, with protons passing directly or by way of the other molecules. It kept only paths on which the named etchant breaks the named bond, though a water may bind the centre too, and which leave the cluster's other bonds whole. So an attack by another of the molecules, on another bond or on a capping group may be faster. Most of that search ran on a quicker network that we taught to copy the potential, which then refined the lowest. All structures are closed shells, so no path by way of radicals, or of the solid's own electrons and holes, was searched.", "structures_and_vibrations": "B3LYP-D4 in PySCF, in a C-PCM continuum of water with SMD's radii (but at least 2 Å for metals), then converged the lowest candidates, followed each saddle downhill to both its ends by relaxations in short steps, and gave the vibrations, by differences of its forces. Its basis is def2-SVP on H to F, and def2-TZVP on heavier atoms without the main groups' f functions, with diffuse functions on N, chalcogens and halogens. Every structure, vibration and energy here is from DFT or beyond. ", "energies": "Final energies are single points by PySCF, in the def2-TZVPD basis with density fitting, in SMD's continuum of water at 25 °C, with SMD18's radii for Br and I and at least 2 Å for each metal. Elements past Kr have def2's scalar-relativistic core potentials, and there is no other relativity, no spin–orbit coupling and no counterpoise correction. The second continuum is C-PCM, with 1.2 times the van der Waals radii (1.32 Å for H, and at least 2.4 Å for metals) and no surface tensions. The values in a vacuum are on the same structures. There most ions with two or more negative charges don't bind their last electrons, which only the basis holds in. CCSD(T) is a composite estimate of its basis limit in a vacuum, with ωB97M-V's solvation energy added: Hartree–Fock in quadruple zeta, MP2's correlation extrapolated from triple and quadruple zeta (both by PySCF), and Psi4's DLPNO-CCSD(T) less its local MP2 in triple zeta, with its normal cut-offs, but for a tight one on pairs and looser ones on triples. The bases are jun-cc-pV(n+d)Z for H, B to F and Al to Cl, cc-pwCVnZ for the d block, and aug-cc-pwCVnZ less its highest diffuse shell for the heavier p block, with core potentials from Cu on. The d block's outer cores and the heavier p block's d shells are correlated, and other cores are frozen. On 14 small reactions of ours, the local approximation was 0.014 eV (0.6% of their mean size) from canonical CCSD(T) on average, and at most 0.04 eV (3%), and bound every complex a little too weakly.", "charges_and_bond_orders": "Charges, Wiberg's bond orders (both in intrinsic atomic orbitals) and frontier levels are ωB97M-V's in SMD. Atoms are numbered by their lines in that point's own structure, and angles are in degrees.", "free_energies": "A free energy adds to each method's energy the zero-point and thermal terms of a rigid rotor and harmonic oscillator, with Grimme's free-rotor entropy for soft modes, at 1 mol/L. Each state is the lowest arrangement that was found for it, with no symmetry number or entropy of conformers, so values are for one bond. Changes of conformer and of hydrogen bonds, the moves of protons away from an intermediate's centre or within the reactants' and products' complexes, and a metal's uptake of water are all taken to be fast.", "barriers_and_rates": "The barrier is the largest rise in free energy along the path, from the separate reactants, their complex, or any intermediate that is reached before that rise's top. B3LYP-D4, with estimated thermal terms, judges which minima off the path are so reached. But where such a minimum seemed deep enough to raise the barrier, and its way in lay within about 30 kJ/mol of that top, ωB97M-V at 25 °C settles it for all methods. Every method's barrier is along the path that is lowest by ωB97M-V, which needn't be its own lowest. Rates are Eyring's, with no tunnelling or recrossing. The continuum is that of pure water at 25 °C at every temperature, which is a rough stand-in for a hot or concentrated bath, and its own entropy is counted in the energy. Bringing molecules together costs a gas's entropy here, so a barrier from the separate reactants probably grows too fast with temperature, by roughly 15 kJ/mol in 100 K, and these rates give no reliable activation energy."}, "known_errors": "These calculations missed their check against measurements, in every method. On 31 measured rates of molecules in water, ωB97M-V's barriers are 13 kJ/mol (17%) off on average, which is over a hundredfold in rate. It orders 49 of 53 clearly different pairs of molecules' rates rightly, but its differences are about as far off as the measured ones are large. Against 19 etch rates of Si, Ge and their compounds, each taken as one site's barrier, it's 27 kJ/mol (30%) off, and orders only 16 of 21 clear pairs rightly, so it doesn't predict selectivities. Its 22 activation energies are 30 kJ/mol (51%) too low on average. No molecule tested an oxidation, fluoride's attack on Si, or any bond of Si or Ge but Si–O, and nothing tested HfO₂, ZrO₂, a low-k film or any III–V compound but AlN. For Si–Si and Si–H bonds, ωB97M-V's barriers are 4 kJ/mol (5%) off on average against five etch rates of silicon, in baths with no oxidant. In our oxidations by peroxides, ωB97M-V is on average 14 kJ/mol (about 12% of the barrier) above CCSD(T) at 100 highest saddles whose O–O is over 1.7 Å, by up to 49, but on average level with it at 292 shorter ones. So a barrier with a long O–O is probably too high, and its choice between two mechanisms with unlike O–O lengths is unreliable. The products' complex is the lowest oxidised form that was found, which may lie further steps beyond the last saddle. In our own tests, three new searches in place of the one, with an earlier and less thorough way of following them up, moved 102 barriers by 4 kJ/mol (6%) on average, 13 of them by over 10, and by at most 26. Converging and vibrating the structures again in a triple-zeta basis on every atom moved 21 smaller cases' barriers by 1.2 kJ/mol (1.4%) on average, and by at most 4. The forces leave out the grid's response. Adding it, on a finer grid, moved 34 structures' free energies by 0.3 kJ/mol on average (0.4% of a typical barrier), and by at most 3.", "separate_reactants": {"about": "The zero of every level is the cluster alone at 1 mol/L, and the etchant together with its waters at 1 mol/L, each in the continuum.", "cluster": {"centre": "Si2", "centre's_charge": 0.78, "centre's_neighbours": [{"atoms": "Si2–Si3", "group": "Si(O)(O)(O), which leaves", "length_ang": 2.342, "bond_order": 0.88, "charge": 1.54}, {"atoms": "Si2–O1", "group": "OH", "length_ang": 1.668, "bond_order": 0.75, "charge": -0.92, "hydrogen_bonds_accepted": 0, "angle_from_the_leaving_atom": 106}, {"atoms": "Si2–H8", "group": "H", "length_ang": 1.488, "bond_order": 0.9, "charge": -0.17, "angle_from_the_leaving_atom": 111}, {"atoms": "Si2–H9", "group": "H", "length_ang": 1.488, "bond_order": 0.9, "charge": -0.18, "angle_from_the_leaving_atom": 111}], "highest_filled_eV": -10.023, "lowest_empty_eV": 0.666}, "etchant_with_its_waters": {"molecules": "H₂O₂ + 3 H₂O", "highest_filled_eV": -10.452}}, "mechanism": "oxidation in several steps", "lowest_path_found": [{"point": "the reactants' complex", "molecules": "Si₂H₆O₄ + H₂O₂ + 3 H₂O", "free_energy_at_25_C_kJ_per_mol": {"ωB97M-V": 15.3, "PBE0-D3(BJ)": 6.4, "r²SCAN-D4": 5.1, "LC-ωPBE-D3(BJ)": 16.0, "CCSD(T)": 19.4, "ωB97M-V in C-PCM": 10.7}, "energy_without_thermal_terms_by_ωB97M-V_kJ_per_mol": -51.3, "centre": "Si2", "centre's_charge": 0.77, "centre's_neighbours": [{"atoms": "Si2–Si3", "group": "Si(O)(O)(O), which leaves", "length_ang": 2.349, "bond_order": 0.87, "charge": 1.51}, {"atoms": "Si2–O1", "group": "OH", "length_ang": 1.664, "bond_order": 0.74, "charge": -0.91, "hydrogen_bonds_accepted": 1, "angle_from_the_leaving_atom": 110}, {"atoms": "Si2–H13", "group": "H", "length_ang": 1.484, "bond_order": 0.93, "charge": -0.15, "angle_from_the_leaving_atom": 111}, {"atoms": "Si2–H14", "group": "H", "length_ang": 1.489, "bond_order": 0.91, "charge": -0.17, "angle_from_the_leaving_atom": 110}]}, {"point": "saddle 1", "what": "Between the two ends of its descents, Si2–O8 forms, H19 moves from O8 to O10 and H23 moves from O10 to O11.", "unstable_mode_per_cm": "518i", "that_mode_mostly_changes": ["O10–H23", "O11–H23"], "free_energy_at_25_C_kJ_per_mol": {"ωB97M-V": 72.9, "PBE0-D3(BJ)": 64.0, "r²SCAN-D4": 53.6, "LC-ωPBE-D3(BJ)": 74.2, "CCSD(T)": 87.6, "ωB97M-V in C-PCM": 80.6}, "energy_without_thermal_terms_by_ωB97M-V_kJ_per_mol": 11.3, "note": "By ωB97M-V, with the thermal terms, it lies under a neighbouring minimum, and so is no barrier from that side.", "centre": "Si2", "centre's_charge": 0.78, "centre's_neighbours": [{"atoms": "Si2–Si3", "group": "Si(O)(O)(O), which leaves", "length_ang": 2.358, "bond_order": 0.85, "charge": 1.46}, {"atoms": "Si2–O1", "group": "OH", "length_ang": 1.762, "bond_order": 0.56, "charge": -0.97, "hydrogen_bonds_accepted": 0, "angle_from_the_leaving_atom": 97}, {"atoms": "Si2–O8", "group": "O(O)", "length_ang": 1.987, "bond_order": 0.37, "charge": -0.52, "hydrogen_bonds_accepted": 1, "angle_from_the_leaving_atom": 92}, {"atoms": "Si2–H13", "group": "H", "length_ang": 1.498, "bond_order": 0.87, "charge": -0.21, "angle_from_the_leaving_atom": 114}, {"atoms": "Si2–H14", "group": "H", "length_ang": 1.491, "bond_order": 0.87, "charge": -0.19, "angle_from_the_leaving_atom": 121}], "other_changing_bonds": [{"atoms": "O8–H19", "length_ang": 1.503, "bond_order": 0.2}, {"atoms": "O10–H19", "length_ang": 1.037, "bond_order": 0.64}, {"atoms": "O10–H23", "length_ang": 1.236, "bond_order": 0.4}, {"atoms": "O11–H23", "length_ang": 1.183, "bond_order": 0.44}]}, {"point": "intermediate 1", "what": "an adduct", "molecules": "Si₂H₇O₆⁻ + H₃O⁺ + 2 H₂O", "free_energy_at_25_C_kJ_per_mol": {"ωB97M-V": 77.8, "PBE0-D3(BJ)": 69.2, "r²SCAN-D4": 60.5, "LC-ωPBE-D3(BJ)": 80.4, "CCSD(T)": 91.6, "ωB97M-V in C-PCM": 82.3}, "energy_without_thermal_terms_by_ωB97M-V_kJ_per_mol": 6.8, "centre": "Si2", "centre's_charge": 0.8, "centre's_neighbours": [{"atoms": "Si2–Si3", "group": "Si(O)(O)(O), which leaves", "length_ang": 2.349, "bond_order": 0.86, "charge": 1.45}, {"atoms": "Si2–O1", "group": "OH", "length_ang": 1.799, "bond_order": 0.51, "charge": -0.9, "hydrogen_bonds_accepted": 1, "angle_from_the_leaving_atom": 99}, {"atoms": "Si2–O7", "group": "O(O)", "length_ang": 1.898, "bond_order": 0.43, "charge": -0.59, "hydrogen_bonds_accepted": 0, "angle_from_the_leaving_atom": 88}, {"atoms": "Si2–H13", "group": "H", "length_ang": 1.492, "bond_order": 0.87, "charge": -0.19, "angle_from_the_leaving_atom": 117}, {"atoms": "Si2–H14", "group": "H", "length_ang": 1.5, "bond_order": 0.87, "charge": -0.21, "angle_from_the_leaving_atom": 116}]}, {"point": "saddle 2", "what": "Between the two ends of its descents, Si3–O8 forms, Si2–Si3 breaks, O7–O8 breaks and H12 moves from O1 to O7.", "unstable_mode_per_cm": "200i", "that_mode_mostly_changes": ["O7–O8", "Si3–O8"], "free_energy_at_25_C_kJ_per_mol": {"ωB97M-V": 86.3, "PBE0-D3(BJ)": 73.7, "r²SCAN-D4": 47.7, "LC-ωPBE-D3(BJ)": 102.7, "CCSD(T)": 94.0, "ωB97M-V in C-PCM": 86.0}, "energy_without_thermal_terms_by_ωB97M-V_kJ_per_mol": 21.8, "centre": "Si2", "centre's_charge": 0.93, "centre's_neighbours": [{"atoms": "Si2–Si3", "group": "Si(O)(O)(O), which leaves", "length_ang": 2.432, "bond_order": 0.7, "charge": 1.43}, {"atoms": "Si2–O1", "group": "OH", "length_ang": 1.729, "bond_order": 0.61, "charge": -0.89, "hydrogen_bonds_accepted": 1, "angle_from_the_leaving_atom": 145}, {"atoms": "Si2–O8", "group": "O(O)", "length_ang": 1.775, "bond_order": 0.54, "charge": -0.59, "hydrogen_bonds_accepted": 0, "angle_from_the_leaving_atom": 72}, {"atoms": "Si2–H13", "group": "H", "length_ang": 1.526, "bond_order": 0.78, "charge": -0.26, "angle_from_the_leaving_atom": 89}, {"atoms": "Si2–H14", "group": "H", "length_ang": 1.492, "bond_order": 0.87, "charge": -0.21, "angle_from_the_leaving_atom": 107}], "other_changing_bonds": [{"atoms": "Si3–O8", "length_ang": 2.528, "bond_order": 0.14}, {"atoms": "O7–O8", "length_ang": 1.561, "bond_order": 0.85}]}, {"point": "the products' complex", "molecules": "Si₂H₆O₅ + 4 H₂O", "free_energy_at_25_C_kJ_per_mol": {"ωB97M-V": -575.9, "PBE0-D3(BJ)": -559.4, "r²SCAN-D4": -575.9, "LC-ωPBE-D3(BJ)": -562.9, "CCSD(T)": -581.8, "ωB97M-V in C-PCM": -584.0}, "energy_without_thermal_terms_by_ωB97M-V_kJ_per_mol": -647.2, "centre": "Si2", "centre's_charge": 1.4, "centre's_neighbours": [{"atoms": "Si2–Si3", "group": "Si(O)(O)(O)(O), which leaves", "length_ang": 3.145, "bond_order": 0, "charge": 1.95}, {"atoms": "Si2–O1", "group": "OH", "length_ang": 1.644, "bond_order": 0.77, "charge": -0.91, "hydrogen_bonds_accepted": 1}, {"atoms": "Si2–O8", "group": "O(Si)", "length_ang": 1.638, "bond_order": 0.72, "charge": -1.03, "hydrogen_bonds_accepted": 0}, {"atoms": "Si2–H13", "group": "H", "length_ang": 1.477, "bond_order": 0.88, "charge": -0.2}, {"atoms": "Si2–H14", "group": "H", "length_ang": 1.479, "bond_order": 0.87, "charge": -0.2}]}], "barrier": {"at_25_C_kJ_per_mol": {"ωB97M-V": 86.3, "PBE0-D3(BJ)": 73.7, "r²SCAN-D4": 60.5, "LC-ωPBE-D3(BJ)": 102.7, "CCSD(T)": 94.0, "ωB97M-V in C-PCM": 86.0}, "range_over_the_methods_kJ_per_mol": 42.2, "that_range_as_percent_of_ωB97M-V's_barrier": 49, "by_ωB97M-V_it_runs": "from the separate reactants to saddle 2", "its_parts_by_ωB97M-V_kJ_per_mol": {"energy_in_a_vacuum": -37.1, "the_continuum": 58.9, "zero_point_energy": 5.8, "thermal_enthalpy": -5.4, "minus_T_times_entropy": 64.1}, "the_same_rise_by_the_structures'_B3LYP-D4_kJ_per_mol": 77.4}, "rates": [{"celsius": 25, "barrier_by_ωB97M-V_kJ_per_mol": 86.3, "log10_of_the_rate_per_second_with_1_mol_per_L_of_etchant": {"ωB97M-V": -2.3, "PBE0-D3(BJ)": -0.1, "r²SCAN-D4": 2.2, "LC-ωPBE-D3(BJ)": -5.2, "CCSD(T)": -3.7, "ωB97M-V in C-PCM": -2.3}, "log10_of_the_dilute_rate_constant_from_the_separate_reactants_by_ωB97M-V_L_per_mol_s": -2.3}, {"celsius": 80, "barrier_by_ωB97M-V_kJ_per_mol": 98.4, "log10_of_the_rate_per_second_with_1_mol_per_L_of_etchant": {"ωB97M-V": -1.7, "PBE0-D3(BJ)": 0.2, "r²SCAN-D4": 2.1, "LC-ωPBE-D3(BJ)": -4.1, "CCSD(T)": -2.8, "ωB97M-V in C-PCM": -1.6}}], "another_path": {"mechanism": "oxidation in several steps", "points": ["the reactants' complex", {"point": "saddle 3", "what": "Between the two ends of its descents, Si3–O8 forms and H21 moves from O8 to O9.", "unstable_mode_per_cm": "325i", "that_mode_mostly_changes": ["O8–H21", "O9–H21"], "free_energy_at_25_C_kJ_per_mol": {"ωB97M-V": 65.7, "PBE0-D3(BJ)": 62.3, "r²SCAN-D4": 50.2, "LC-ωPBE-D3(BJ)": 68.3, "CCSD(T)": 75.7, "ωB97M-V in C-PCM": 65.0}, "energy_without_thermal_terms_by_ωB97M-V_kJ_per_mol": 0.4, "note": "By ωB97M-V, with the thermal terms, it lies under a neighbouring minimum, and so is no barrier from that side.", "centre": "Si2", "centre's_charge": 0.76, "centre's_neighbours": [{"atoms": "Si2–Si3", "group": "Si(O)(O)(O)(O), which leaves", "length_ang": 2.348, "bond_order": 0.86, "charge": 1.46}, {"atoms": "Si2–O1", "group": "OH", "length_ang": 1.674, "bond_order": 0.73, "charge": -0.93, "hydrogen_bonds_accepted": 0, "angle_from_the_leaving_atom": 114}, {"atoms": "Si2–H13", "group": "H", "length_ang": 1.492, "bond_order": 0.9, "charge": -0.19, "angle_from_the_leaving_atom": 110}, {"atoms": "Si2–H14", "group": "H", "length_ang": 1.49, "bond_order": 0.92, "charge": -0.17, "angle_from_the_leaving_atom": 111}], "other_changing_bonds": [{"atoms": "Si3–O8", "length_ang": 2.003, "bond_order": 0.34}, {"atoms": "O8–H21", "length_ang": 1.272, "bond_order": 0.36}, {"atoms": "O9–H21", "length_ang": 1.154, "bond_order": 0.48}]}, {"point": "intermediate 2", "what": "an intermediate with the bond whole", "molecules": "Si₂H₇O₆⁻ + H₃O⁺ + 2 H₂O", "free_energy_at_25_C_kJ_per_mol": {"ωB97M-V": 73.0, "PBE0-D3(BJ)": 67.7, "r²SCAN-D4": 56.5, "LC-ωPBE-D3(BJ)": 75.1, "CCSD(T)": 83.3, "ωB97M-V in C-PCM": 75.0}, "energy_without_thermal_terms_by_ωB97M-V_kJ_per_mol": -1.9, "centre": "Si2", "centre's_charge": 0.7, "centre's_neighbours": [{"atoms": "Si2–Si3", "group": "Si(O)(O)(O)(O), which leaves", "length_ang": 2.349, "bond_order": 0.85, "charge": 1.5}, {"atoms": "Si2–O1", "group": "OH", "length_ang": 1.689, "bond_order": 0.7, "charge": -0.89, "hydrogen_bonds_accepted": 1, "angle_from_the_leaving_atom": 113}, {"atoms": "Si2–H13", "group": "H", "length_ang": 1.491, "bond_order": 0.92, "charge": -0.17, "angle_from_the_leaving_atom": 112}, {"atoms": "Si2–H14", "group": "H", "length_ang": 1.493, "bond_order": 0.9, "charge": -0.18, "angle_from_the_leaving_atom": 112}]}, {"point": "saddle 4", "what": "Between the two ends of its descents, Si2–O8 forms, Si2–Si3 breaks, O7–O8 breaks, H22 moves from O10 to O7 and H25 moves from O11 to O10.", "unstable_mode_per_cm": "391i", "that_mode_mostly_changes": ["O7–O8", "Si2–O8"], "free_energy_at_25_C_kJ_per_mol": {"ωB97M-V": 90.5, "PBE0-D3(BJ)": 74.7, "r²SCAN-D4": 42.6, "LC-ωPBE-D3(BJ)": 107.9, "CCSD(T)": 93.1, "ωB97M-V in C-PCM": 92.2}, "energy_without_thermal_terms_by_ωB97M-V_kJ_per_mol": 21.4, "centre": "Si2", "centre's_charge": 0.73, "centre's_neighbours": [{"atoms": "Si2–Si3", "group": "Si(O)(O)(O)(O), which leaves", "length_ang": 2.44, "bond_order": 0.65, "charge": 1.59}, {"atoms": "Si2–O1", "group": "OH", "length_ang": 1.694, "bond_order": 0.69, "charge": -0.88, "hydrogen_bonds_accepted": 1, "angle_from_the_leaving_atom": 119}, {"atoms": "Si2–O8", "group": "O(O)(Si)", "length_ang": 2.438, "bond_order": 0.18, "charge": -0.59, "hydrogen_bonds_accepted": 0, "angle_from_the_leaving_atom": 42}, {"atoms": "Si2–H13", "group": "H", "length_ang": 1.493, "bond_order": 0.9, "charge": -0.18, "angle_from_the_leaving_atom": 110}, {"atoms": "Si2–H14", "group": "H", "length_ang": 1.493, "bond_order": 0.91, "charge": -0.18, "angle_from_the_leaving_atom": 111}], "other_changing_bonds": [{"atoms": "O7–O8", "length_ang": 1.608, "bond_order": 0.79}, {"atoms": "O10–H25", "length_ang": 1.523, "bond_order": 0.2}, {"atoms": "O11–H25", "length_ang": 1.033, "bond_order": 0.64}]}, "the products' complex"], "barrier_at_25_C_kJ_per_mol": {"ωB97M-V": 90.5, "PBE0-D3(BJ)": 74.7, "r²SCAN-D4": 56.5, "LC-ωPBE-D3(BJ)": 107.9, "CCSD(T)": 93.1, "ωB97M-V in C-PCM": 92.2}}, "net_reaction": {"about": "That bond's reaction with the neutral reagent, between separate molecules in the continuum with no explicit water, each at 1 mol/L but for water, which is pure. The path's own products may differ from these, as by taking up water. Against eight measured equilibria, ωB97M-V's net reactions are 28 kJ/mol (109%) too favourable for the four in which HF replaces a borate's OH, and 6 (47%) off on average for the rest.", "smiles": "OO + O[SiH2][Si](O)(O)O >> O + O[SiH2]O[Si](O)(O)O", "free_energy_at_25_C_kJ_per_mol": {"ωB97M-V": -582.5, "PBE0-D3(BJ)": -557.0, "r²SCAN-D4": -573.9, "LC-ωPBE-D3(BJ)": -570.2, "CCSD(T)": -593.4, "ωB97M-V in C-PCM": -584.8}, "energy_without_thermal_terms_by_ωB97M-V_kJ_per_mol": -600.9}, "other_saddles_or_held_points": {"about": "These are the structures' own B3LYP-D4 energies, with no thermal terms, above the reactants' complex. None is on the paths above.", "list": [{"between": ["the products' complex", "an adduct"], "is_a_saddle": true, "energy_kJ_per_mol": 80.4, "changing_bonds_ang": ["O–Si 1.96", "Si–Si 2.43", "Si–O 2.19", "O–O 1.66", "O–H 1.81"]}, {"between": ["an intermediate with the bond whole", "an adduct"], "is_a_saddle": true, "energy_kJ_per_mol": 91.2, "changing_bonds_ang": ["Si–O 2.51", "Si–O 2.31", "O–H 1.45", "O–H 1.44", "O–H 1.06", "O–H 1.05"]}, {"between": ["intermediate 2", "an adduct"], "is_a_saddle": true, "energy_kJ_per_mol": 96.0, "changing_bonds_ang": ["Si–O 2.63", "Si–O 2.20", "O–H 1.06", "O–H 1.45"]}, {"between": ["intermediate 1", "an intermediate with the bond whole"], "is_a_saddle": true, "energy_kJ_per_mol": 120.2, "changing_bonds_ang": ["Si–O 2.69", "Si–O 2.23", "O–H 4.00", "O–H 1.05", "O–H 1.47"]}]}, "starts_in_the_search": 7931, "series": ["SiH₂(OH) bound to a substituted Si, in which what changes is the group that leaves", "SiH₂(OH)–Si(OH)₃ with each etchant"], "structures_ang": {"the separate cluster": ["O -0.403 1.040 -2.103", "Si -0.522 1.294 -0.459", "Si 0.334 -0.631 0.563", "O 1.920 -0.912 0.215", "O 0.405 -0.505 2.205", "O -0.640 -1.862 0.066", "H -0.718 1.735 -2.702", "H -1.938 1.532 -0.065", "H 0.263 2.492 -0.055", "H 2.176 -1.027 -0.712", "H -0.420 -0.385 2.699", "H -0.454 -2.773 0.347"], "the reactants' complex": ["O -0.199 1.257 -1.724", "Si -1.056 2.077 -0.557", "Si -1.145 0.820 1.426", "O -1.781 -0.697 1.152", "O -2.079 1.673 2.477", "O 0.304 0.548 2.128", "O -0.246 -2.929 0.932", "O 0.520 -2.619 -0.248", "O 2.170 -0.733 0.671", "O -0.971 -1.248 -2.111", "O 2.509 0.901 -1.426", "H -0.483 0.315 -1.921", "H -0.337 3.356 -0.341", "H -2.433 2.386 -1.035", "H -2.631 -0.776 0.690", "H -2.210 1.351 3.384", "H 1.016 0.066 1.629", "H -0.848 -2.144 1.016", "H -0.743 -1.607 -2.982", "H 2.402 -0.121 -0.083", "H 1.204 -1.970 0.088", "H -0.452 -1.785 -1.463", "H 2.926 1.752 -1.220", "H 3.006 -0.982 1.094", "H 1.556 1.110 -1.578"], "saddle 1": ["O 1.498 2.256 2.181", "Si 0.747 0.685 1.913", "Si -0.742 1.374 0.219", "O -1.664 2.670 0.705", "O -0.069 1.995 -1.149", "O -1.738 0.116 -0.273", "O -1.186 -1.481 1.867", "O 0.232 -1.220 1.679", "O 1.156 0.353 -3.040", "O 0.785 -2.576 -0.396", "O -0.550 -1.472 -2.082", "H 0.895 2.943 2.503", "H 0.108 0.552 3.261", "H 2.059 0.061 1.578", "H -2.088 2.612 1.574", "H 0.407 1.409 -1.778", "H -1.829 -0.550 0.449", "H -1.341 -1.211 2.792", "H 0.575 -2.042 0.469", "H 2.094 0.136 -2.919", "H 1.081 0.671 -3.955", "H 0.496 -3.491 -0.243", "H 0.102 -2.059 -1.288", "H -1.109 -0.870 -1.513", "H 0.080 -0.860 -2.555"], "intermediate 1": ["O 1.718 -0.783 1.298", "Si 0.384 -1.889 0.816", "Si -0.484 -0.632 -0.969", "O -0.936 -1.622 -2.215", "O 0.476 0.569 -1.640", "O -1.770 0.333 -0.508", "O -1.062 -3.100 0.598", "O -0.977 -3.867 -0.639", "O 1.314 1.697 2.023", "O -1.768 3.048 -0.110", "O 0.776 2.746 -0.186", "H 2.459 -0.763 0.673", "H -0.254 -1.708 2.152", "H 1.316 -3.002 0.440", "H -1.001 -2.559 -1.914", "H 1.254 0.287 -2.146", "H -2.473 -0.090 0.008", "H -0.215 3.006 -0.139", "H 1.034 2.358 0.763", "H 1.487 0.729 1.782", "H 2.129 2.023 2.436", "H -1.908 2.090 -0.305", "H -2.144 3.527 -0.865", "H -0.131 -4.348 -0.552", "H 0.774 1.948 -0.802"], "saddle 2": ["O -0.352 1.509 -1.791", "Si -1.465 0.754 -0.704", "Si -1.688 -0.438 1.404", "O -2.302 -1.980 1.516", "O -2.727 0.318 2.467", "O -0.157 -0.418 2.123", "O 0.039 -1.144 -2.229", "O -0.710 -0.841 -0.893", "O 2.294 -1.748 -0.874", "O 1.837 2.224 -0.396", "O 2.094 0.053 0.920", "H 0.013 0.870 -2.430", "H -1.595 2.069 0.060", "H -2.778 0.632 -1.402", "H -1.969 -2.608 0.858", "H -2.611 1.273 2.579", "H -0.078 -0.637 3.066", "H -0.524 -1.847 -2.599", "H 1.021 2.063 -0.947", "H 3.080 -1.646 -1.434", "H 1.515 -1.602 -1.472", "H 1.636 2.997 0.153", "H 1.222 -0.131 1.405", "H 1.997 0.957 0.426", "H 2.206 -0.678 0.196"], "the products' complex": ["O -1.242 1.573 -0.809", "Si -2.099 1.387 0.582", "Si -0.533 -0.967 1.960", "O -1.094 -1.408 3.432", "O 0.869 -0.155 2.140", "O -0.360 -2.302 1.039", "O -1.067 -0.419 -2.535", "O -1.699 -0.002 1.352", "O 1.319 2.542 -0.931", "O 2.356 0.210 -0.090", "O 0.952 -1.779 -1.278", "H -1.234 0.826 -1.481", "H -1.766 2.558 1.419", "H -3.549 1.305 0.305", "H -0.560 -2.012 3.969", "H 1.459 -0.019 1.353", "H 0.115 -2.210 0.174", "H -0.351 -0.977 -2.144", "H 1.497 2.787 -1.851", "H -1.853 -0.986 -2.551", "H 0.371 2.262 -0.916", "H 3.322 0.237 -0.016", "H 2.075 1.097 -0.446", "H 1.483 -2.452 -1.731", "H 1.588 -1.094 -0.948"], "saddle 3": ["O -1.785 -1.708 -2.713", "Si -2.297 -0.240 -2.090", "Si -1.035 0.532 -0.267", "O -1.120 -0.267 1.229", "O -2.201 1.758 0.045", "O 0.310 1.532 -0.462", "O -0.217 -2.192 -0.448", "O 0.330 -0.877 -0.675", "O 2.392 -0.946 0.600", "O 1.046 -0.792 2.851", "O 3.022 1.519 -0.041", "H -1.262 -2.217 -2.062", "H -3.737 -0.355 -1.714", "H -2.240 0.732 -3.218", "H -1.897 -0.027 1.757", "H -2.029 2.379 0.770", "H 0.073 2.471 -0.504", "H -0.661 -2.083 0.421", "H 0.227 -0.555 2.352", "H 2.812 -0.053 0.407", "H 1.427 -0.913 -0.031", "H 1.241 -0.022 3.406", "H 2.066 1.602 -0.276", "H 3.503 1.614 -0.878", "H 2.033 -0.892 1.540"], "intermediate 2": ["O -0.406 0.880 -2.184", "Si -1.034 1.466 -0.730", "Si -1.422 -0.217 0.861", "O -2.612 -1.369 0.530", "O -2.383 0.803 1.900", "O -0.306 -0.497 2.102", "O -0.814 -1.742 -1.401", "O -0.262 -1.423 -0.101", "O 2.190 -1.005 -0.437", "O 2.313 0.781 -2.296", "O 2.381 -0.022 1.931", "H -0.553 -0.089 -2.255", "H -0.043 2.468 -0.243", "H -2.275 2.237 -1.037", "H -3.502 -1.136 0.833", "H -3.174 1.192 1.501", "H -0.570 -0.060 2.926", "H -1.732 -1.990 -1.162", "H 1.338 0.949 -2.348", "H 2.308 -0.280 -1.150", "H 1.158 -1.191 -0.351", "H 2.707 1.621 -2.015", "H 2.851 -0.579 2.571", "H 1.417 -0.193 2.084", "H 2.425 -0.604 0.472"], "saddle 4": ["O -0.337 2.147 -0.999", "Si -1.428 1.699 0.217", "Si -1.315 -0.547 1.162", "O -2.415 -1.815 1.235", "O -1.784 -0.013 2.729", "O 0.264 -1.087 1.521", "O -0.923 -2.010 -1.294", "O -1.115 -0.587 -0.571", "O 2.298 2.021 -0.274", "O 1.604 -1.630 -2.101", "O 2.299 -0.522 0.090", "H -0.304 1.531 -1.748", "H -1.115 2.709 1.271", "H -2.809 2.005 -0.260", "H -2.419 -2.334 0.417", "H -1.337 0.785 3.043", "H 0.463 -1.167 2.466", "H -1.589 -1.912 -1.997", "H 2.450 2.528 0.539", "H 2.328 0.498 -0.029", "H 1.354 2.188 -0.521", "H 0.640 -1.791 -1.904", "H 1.619 -1.021 -2.856", "H 1.494 -0.737 0.692", "H 2.077 -0.939 -0.828"]}, "run_times": ["search by a learned potential (OrbMol-v2) plus a model of solvation (25 atoms): 718 s on 32 vCPUs (AMD EPYC).", "convergence of saddles, with the descents to their ends, by B3LYP-D4 in C-PCM water, in PySCF, 8 runs (25 atoms): 423 to 1,257 s each on 8 vCPUs (AMD EPYC, Intel Xeon).", "relaxation of the lowest candidates by B3LYP-D4 in C-PCM water, in PySCF, 4 runs (25 atoms): 302 to 458 s each on 8 vCPUs (AMD EPYC, Intel Xeon).", "vibrations by B3LYP-D4 in C-PCM water, in PySCF, 9 runs (13 to 25 atoms): 92 to 886 s each on 16 vCPUs (AMD EPYC, Intel Xeon).", "def2-TZVPD single points in PySCF, in four functionals in SMD water, and in ωB97M-V also in C-PCM and a vacuum, 15 runs (3 to 25 atoms): 18 to 1,187 s each on 4 vCPUs (AMD EPYC, Intel Xeon).", "search by a learned potential (OrbMol-v2) plus a model of solvation, 3 runs (12 to 13 atoms): 32 to 121 s each on 16 vCPUs (AMD EPYC, Intel Xeon).", "relaxation of the lowest candidates by B3LYP-D4 in C-PCM water, in PySCF, 5 runs (3 to 13 atoms): 17 to 208 s each on 4 vCPUs (AMD EPYC).", "vibrations by B3LYP-D4 in C-PCM water, in PySCF, 4 runs (3 to 13 atoms): 7 to 258 s each on 4 vCPUs (AMD EPYC, Intel Xeon).", "search by a learned potential (OrbMol-v2) plus a model of solvation, 2 runs (3 to 4 atoms): 10 to 60 s each on 4 vCPUs (AMD EPYC)."]}